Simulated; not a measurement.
{"formula": "Ba3ZnGa", "space_group": "Cmcm", "property": "electric field gradients and quadrupole couplings", "method": {"name": "r²SCAN+rVV10", "program": "dft", "known_error": "In our tests on 74 crystals, 83 quadrupole couplings of various elements lay typically 10% from the measured ones, and within 25% four times in five, though small ones can be far off."}, "notes": ["The gradients are for atoms at rest. Vzz is the tensor's principal value of largest size. A coupling is the size of eQVzz/h, for the isotope's tabulated quadrupole moment Q (Stone, IAEA, INDC(NDS)-0833, 2021). A site's number counts its element's sites in the structure's order."], "caution": "Some of these results are doubtful; see the notes after them.", "structure": {"cell": {"a": 5.791, "b": 23.057, "c": 5.791}, "sites": [["Ba", "4c", 0, 0.0808, 0.25], ["Ba", "4c", 0, 0.2494, 0.25], ["Ba", "4c", 0, 0.4172, 0.25], ["Zn", "4c", 0, 0.6617, 0.25], ["Ga", "4c", 0, 0.8391, 0.25]], "relaxed_in": "r²SCAN+rVV10", "starting_structure": "a calculated one from the Alexandria database"}, "values": {"sites": {"Ba1": {"Vzz_1e21_V_per_m2": -2.93, "asymmetry": 0.07, "isotope": "137Ba", "quadrupole_coupling_size_MHz": 16.7, "highest_NQR_line_MHz": 8.36}, "Ba2": {"Vzz_1e21_V_per_m2": 4.88, "asymmetry": 0.04, "isotope": "137Ba", "quadrupole_coupling_size_MHz": 27.9, "highest_NQR_line_MHz": 13.9}, "Ba3": {"Vzz_1e21_V_per_m2": -2.33, "asymmetry": 0.71, "isotope": "137Ba", "quadrupole_coupling_size_MHz": 13.3, "highest_NQR_line_MHz": 7.17}, "Zn": {"Vzz_1e21_V_per_m2": -0.35, "asymmetry": 0.6, "isotope": "67Zn", "quadrupole_coupling_size_MHz": 1.02, "highest_NQR_line_MHz": 0.289}, "Ga": {"Vzz_1e21_V_per_m2": 0.89, "asymmetry": 0.14, "Vzz_axis": "along b", "isotope": "69Ga", "quadrupole_coupling_size_MHz": 3.7, "highest_NQR_line_MHz": 1.85}}}, "ground_state": {"method": "r²SCAN+rVV10", "program": "dft", "energy_above_hull_meV_per_atom": 24, "magnetic_order": "none"}, "notes_on_the_results": {"notes": ["By Löwdin's projections, Ga's p orbital along the axis of Vzz holds 0.76 electrons, and the two across it 0.75 each on average. These counts move charge from anions to cations, so they compare only between sites with like neighbours, and to about 0.03 electron. In our tests an imbalance of under 0.2 electron followed the gradient poorly.", "At Ba1, Ba2, Ba3 and Zn, a coarser mesh of k-points may change the gradient by up to a quarter, or by 0.04 × 10²¹ V/m² where it is small."]}, "run_times": {"this_property": ["r²SCAN+rVV10 single point with electric field gradients, 2 runs (10 atoms): 25 s (540 k-points) and 35 s (1,050 k-points) on 16 vCPUs (AMD EPYC).", "r²SCAN+rVV10 single point (10 atoms, 280 k-points): 19 s on 16 vCPUs (AMD EPYC).", "Together these used 21 vCPU-minutes."]}}